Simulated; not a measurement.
{"material": "monolayer WSSe (S side down) on RhTe₂", "family": "contacts to monolayer semiconductors", "design": {"channel": "S-down-WSSe", "contact": "RhTe2", "face": null}, "system": "monolayer WSSe (S side down) on RhTe₂", "channel": "WSSe (S side down)", "contact": "RhTe₂", "contact_structure": "1T", "contact_face": "(0001)", "method": "One unstrained sheet on a slab of the contact, relaxed in r²SCAN+rVV10 by our DFT code, with 0.1 eV of Gaussian smearing, from a structure that the learned potential PET-MAD had chosen and relaxed. The free sheet's HSE06 band edges, with spin–orbit shifts from r²SCAN in VASP, are placed by the electrostatic potential at the sheet's innermost atoms. The values are the cells' weighted mean.", "check_against_measurements": {"summary": "Against published spectra of 18 monolayers on clean conductors (such as those of Bruix et al.), hole barriers were 0.20 eV off (root mean square, and 0.64 at worst), and the change from one channel to another 0.13 eV off, while three monolayer transistors' electron barriers (Xing et al. and Liu et al.) were 0.16 to 0.63 eV under the calculated ones. The change from one contact to another is much less sure: in those spectra it was 0.23 eV off, no better than predicting no change (0.20), and in devices, mostly of thicker flakes that were calculated as one sheet, it was 0.34 eV off against 0.42, a gain that rests on one laboratory's series, with only 5 of 14 large calculated changes measured at half their size or more. One more measured contact gave no result, as its relaxation didn't settle. A later comparison, with one spectrum each of MoSSe, WSSe, PtTe₂, phosphorene, arsenene and PbI₂ (such as that of Sakano et al.), was worse: their hole barriers were 0.38 eV off (0.73 for phosphorene), and a change of channel 0.41 eV, against 0.73 for predicting none. Beyond those, only the dichalcogenides of Mo and W, PtSe₂, InSe and GaSe were compared. The other properties, the metallic compounds and most of the other contacts weren't.", "properties": {"electron barrier": {"bar": "missed, with an error of 0.23 eV in a change of contact in spectra, against 0.20 for predicting no change, though it met the bar in devices and, over all the spectra, for a change of channel", "least_change_taken_as_resolved": "0.45 eV"}, "hole barrier": {"bar": "missed, with an error of 0.23 eV in a change of contact in spectra, against 0.20 for predicting no change, though it met the bar in devices and, over all the spectra, for a change of channel", "least_change_taken_as_resolved": "0.45 eV"}}, "failed": {"a barrier's change between two contacts, against spectra": "an error in a change of 0.23 eV, against a bar of 0.40 and 0.20 for predicting no change, though it beat that against devices"}}, "limits": "This is an ideal, clean and static contact to an undoped sheet, unlike a metal that is evaporated straight onto one. The free sheet's edges are moved rigidly, which leaves out the contact's screening of the gap and the mixing of their states. Barriers read from transistors can be far lower. Only pure Fe, Co and Ni have spin, and no charge density wave is looked for. The sheet can shift one thin slab's work function by up to about 0.3 eV.", "notes": ["its edges are moved with the potential at its middle, so once carriers enter a band that lies on one side, the barriers can be off by about 0.3 eV"], "definitions": "The electron barrier is the sheet's conduction edge less the Fermi level, and the hole barrier the Fermi level less its valence edge. The spacing is between the two facing planes of atoms. The work of separation parts the two without letting either relax.", "free_sheet": {"structure": "Janus 2H", "lattice_A": [3.233, 3.233], "ionisation_energy_eV": 5.964, "electron_affinity_eV": 4.034}, "values": {"electron_barrier_eV": 0.873, "hole_barrier_eV": 1.057, "work_function_of_slab_underside_eV": 5.195, "vacuum_level_change_on_adding_sheet_eV": -0.985, "rigid_work_of_separation_J_per_m2": 0.304, "spacing_between_outer_planes_A": 3.362}, "cells": [{"contact_thickness": "2 layers", "contact_strains": [-0.003, -0.003], "area_A2": 171.99, "weight": 1, "values": {"electron_barrier_eV": 0.873, "hole_barrier_eV": 1.057, "work_function_of_slab_underside_eV": 5.195, "vacuum_level_change_on_adding_sheet_eV": -0.985, "rigid_work_of_separation_J_per_m2": 0.304, "spacing_between_outer_planes_A": 3.362}, "largest_force_eV_per_A": 0.033, "structure_from_learned_potential": {"cell_A": [[-1.616, -13.999, 0.0], [11.315, -8.4, 0.0], [0.0, 0.0, 28.774]], "symbols": ["W", "S", "Se", "W", "S", "Se", "W", "S", "Se", "W", "S", "Se", "W", "S", "Se", "W", "S", "Se", "W", "S", "Se", "W", "S", "Se", "W", "S", "Se", "W", "S", "Se", "W", "S", "Se", "W", "S", "Se", "W", "S", "Se", "W", "S", "Se", "W", "S", "Se", "W", "S", "Se", "W", "S", "Se", "W", "S", "Se", "W", "S", "Se", "Te", "Te", "Te", "Te", "Te", "Te", "Te", "Te", "Te", "Te", "Te", "Te", "Te", "Rh", "Rh", "Rh", "Rh", "Rh", "Rh", "Rh", "Rh", "Rh", "Rh", "Rh", "Rh", "Rh", "Te", "Te", "Te", "Te", "Te", "Te", "Te", "Te", "Te", "Te", "Te", "Te", "Te", "Te", "Te", "Te", "Te", "Te", "Te", "Te", "Te", "Te", "Te", "Te", "Te", "Te", "Rh", "Rh", "Rh", "Rh", "Rh", "Rh", "Rh", "Rh", "Rh", "Rh", "Rh", "Rh", "Rh", "Te", "Te", "Te", "Te", "Te", "Te", "Te", "Te", "Te", "Te", "Te", "Te", "Te"], "positions_A": [[10.512, -31.418, 20.071], [10.501, -29.544, 18.559], [10.506, -29.55, 21.773], [8.884, -28.617, 20.074], [8.883, -26.756, 18.541], [8.886, -26.748, 21.769], [7.272, -25.818, 20.068], [7.279, -23.946, 18.548], [7.276, -23.952, 21.77], [15.356, -34.221, 20.069], [15.362, -32.356, 18.544], [15.352, -32.355, 21.769], [13.741, -31.422, 20.072], [13.735, -29.556, 18.536], [13.736, -29.554, 21.768], [12.125, -28.615, 20.07], [12.123, -26.75, 18.536], [12.119, -26.751, 21.767], [10.504, -25.821, 20.071], [10.507, -23.957, 18.536], [10.504, -23.954, 21.768], [8.896, -23.015, 20.07], [8.882, -21.146, 18.539], [8.888, -21.15, 21.767], [7.27, -20.216, 20.071], [7.27, -18.354, 18.535], [7.269, -18.352, 21.768], [16.974, -31.423, 20.075], [16.965, -29.557, 18.56], [16.968, -29.551, 21.774], [15.35, -28.618, 20.073], [15.358, -26.754, 18.538], [15.355, -26.751, 21.768], [13.742, -25.824, 20.072], [13.745, -23.953, 18.562], [13.738, -23.953, 21.774], [12.12, -23.023, 20.073], [12.118, -21.162, 18.541], [12.118, -21.152, 21.768], [10.506, -20.22, 20.067], [10.516, -18.352, 18.543], [10.506, -18.354, 21.768], [8.891, -17.428, 20.07], [8.89, -15.564, 18.552], [8.885, -15.556, 21.772], [7.274, -14.619, 20.069], [7.273, -12.755, 18.533], [7.271, -12.752, 21.765], [16.973, -25.817, 20.071], [16.97, -23.947, 18.542], [16.973, -23.952, 21.769], [15.359, -23.015, 20.073], [15.345, -21.149, 18.546], [15.352, -21.148, 21.77], [13.732, -20.216, 20.07], [13.739, -18.351, 18.535], [13.739, -18.352, 21.767], [0.027, 0.007, 15.267], [0.517, -3.858, 15.26], [1.022, -7.759, 15.233], [4.119, -5.366, 15.27], [1.513, -11.598, 15.264], [4.605, -9.244, 15.256], [7.741, -6.864, 15.228], [1.987, -15.491, 15.224], [5.127, -13.132, 15.257], [8.211, -10.763, 15.255], [5.616, -17.007, 15.262], [8.72, -14.611, 15.247], [9.2, -18.513, 15.263], [1.37, -1.783, 13.84], [1.882, -5.659, 13.863], [2.383, -9.543, 13.833], [5.485, -7.162, 13.864], [2.88, -13.403, 13.868], [5.975, -11.04, 13.858], [9.099, -8.684, 13.866], [3.374, -17.291, 13.861], [6.483, -14.928, 13.854], [9.597, -12.542, 13.851], [6.981, -18.786, 13.836], [10.079, -16.427, 13.87], [-0.73, -11.904, 13.868], [0.64, -13.69, 12.478], [2.752, -3.578, 12.472], [3.254, -7.446, 12.47], [6.353, -5.079, 12.468], [3.749, -11.333, 12.458], [6.856, -8.957, 12.48], [8.352, -20.593, 12.477], [4.243, -15.201, 12.477], [7.352, -12.833, 12.479], [10.457, -10.462, 12.455], [7.856, -16.706, 12.46], [-0.357, -5.944, 12.478], [0.132, -9.819, 12.475], [0.0, 0.0, 9.791], [0.497, -3.877, 9.791], [0.995, -7.753, 9.791], [4.103, -5.384, 9.791], [1.492, -11.63, 9.791], [4.601, -9.261, 9.791], [7.709, -6.892, 9.791], [1.99, -15.507, 9.791], [5.098, -13.138, 9.791], [8.207, -10.769, 9.791], [5.596, -17.014, 9.791], [8.704, -14.645, 9.791], [9.202, -18.522, 9.791], [1.368, -1.795, 8.416], [1.865, -5.672, 8.416], [2.363, -9.548, 8.416], [5.471, -7.179, 8.416], [2.86, -13.425, 8.416], [5.969, -11.056, 8.416], [9.077, -8.687, 8.416], [3.357, -17.302, 8.416], [6.466, -14.932, 8.416], [9.575, -12.563, 8.416], [6.963, -18.809, 8.416], [10.072, -16.44, 8.416], [-0.746, -11.917, 8.416], [0.622, -13.712, 7.0], [2.736, -3.59, 7.0], [3.233, -7.466, 7.0], [6.342, -5.097, 7.0], [3.73, -11.343, 7.0], [6.839, -8.974, 7.0], [8.331, -20.604, 7.0], [4.228, -15.22, 7.0], [7.336, -12.851, 7.0], [10.445, -10.482, 7.0], [7.834, -16.727, 7.0], [-0.373, -5.959, 7.0], [0.124, -9.835, 7.0]]}, "structure_after_dft": {"cell_A": [[-1.616, -13.999, 0.0], [11.315, -8.4, 0.0], [0.0, 0.0, 28.774]], "symbols": ["W", "S", "Se", "W", "S", "Se", "W", "S", "Se", "W", "S", "Se", "W", "S", "Se", "W", "S", "Se", "W", "S", "Se", "W", "S", "Se", "W", "S", "Se", "W", "S", "Se", "W", "S", "Se", "W", "S", "Se", "W", "S", "Se", "W", "S", "Se", "W", "S", "Se", "W", "S", "Se", "W", "S", "Se", "W", "S", "Se", "W", "S", "Se", "Te", "Te", "Te", "Te", "Te", "Te", "Te", "Te", "Te", "Te", "Te", "Te", "Te", "Rh", "Rh", "Rh", "Rh", "Rh", "Rh", "Rh", "Rh", "Rh", "Rh", "Rh", "Rh", "Rh", "Te", "Te", "Te", "Te", "Te", "Te", "Te", "Te", "Te", "Te", "Te", "Te", "Te", "Te", "Te", "Te", "Te", "Te", "Te", "Te", "Te", "Te", "Te", "Te", "Te", "Te", "Rh", "Rh", "Rh", "Rh", "Rh", "Rh", "Rh", "Rh", "Rh", "Rh", "Rh", "Rh", "Rh", "Te", "Te", "Te", "Te", "Te", "Te", "Te", "Te", "Te", "Te", "Te", "Te", "Te"], "positions_A": [[10.51, -31.412, 20.102], [10.5, -29.541, 18.586], [10.507, -29.546, 21.803], [8.884, -28.616, 20.108], [8.881, -26.753, 18.569], [8.885, -26.747, 21.8], [7.27, -25.813, 20.097], [7.279, -23.94, 18.577], [7.279, -23.948, 21.801], [15.354, -34.22, 20.097], [15.364, -32.354, 18.573], [15.355, -32.355, 21.8], [13.742, -31.419, 20.098], [13.738, -29.555, 18.565], [13.738, -29.552, 21.797], [12.124, -28.615, 20.098], [12.121, -26.748, 18.564], [12.122, -26.75, 21.796], [10.503, -25.82, 20.097], [10.509, -23.955, 18.564], [10.506, -23.953, 21.798], [8.895, -23.013, 20.099], [8.883, -21.145, 18.566], [8.89, -21.147, 21.796], [7.268, -20.217, 20.101], [7.271, -18.351, 18.565], [7.27, -18.351, 21.798], [16.974, -31.418, 20.108], [16.965, -29.555, 18.587], [16.968, -29.549, 21.804], [15.351, -28.616, 20.1], [15.358, -26.748, 18.565], [15.356, -26.749, 21.797], [13.74, -25.819, 20.099], [13.747, -23.95, 18.587], [13.74, -23.952, 21.803], [12.123, -23.021, 20.102], [12.12, -21.159, 18.568], [12.118, -21.151, 21.797], [10.505, -20.216, 20.093], [10.516, -18.344, 18.571], [10.51, -18.353, 21.798], [8.89, -17.424, 20.102], [8.892, -15.561, 18.581], [8.886, -15.556, 21.802], [7.275, -14.617, 20.097], [7.273, -12.751, 18.561], [7.273, -12.751, 21.795], [16.972, -25.814, 20.098], [16.972, -23.943, 18.569], [16.975, -23.948, 21.799], [15.357, -23.013, 20.106], [15.344, -21.148, 18.575], [15.351, -21.146, 21.8], [13.732, -20.214, 20.099], [13.74, -18.346, 18.562], [13.74, -18.349, 21.798], [0.009, -0.011, 15.224], [0.521, -3.858, 15.216], [1.022, -7.776, 15.185], [4.119, -5.374, 15.246], [1.524, -11.605, 15.223], [4.595, -9.246, 15.214], [7.74, -6.875, 15.172], [1.974, -15.495, 15.165], [5.118, -13.141, 15.216], [8.198, -10.771, 15.209], [5.612, -17.017, 15.219], [8.718, -14.609, 15.207], [9.189, -18.514, 15.229], [1.354, -1.788, 13.807], [1.89, -5.665, 13.854], [2.386, -9.553, 13.803], [5.477, -7.163, 13.847], [2.878, -13.406, 13.834], [5.959, -11.047, 13.839], [9.093, -8.699, 13.832], [3.367, -17.304, 13.844], [6.483, -14.931, 13.84], [9.599, -12.537, 13.833], [6.98, -18.787, 13.813], [10.074, -16.431, 13.854], [-0.733, -11.908, 13.872], [0.631, -13.693, 12.455], [2.744, -3.589, 12.448], [3.251, -7.456, 12.443], [6.349, -5.088, 12.44], [3.744, -11.345, 12.414], [6.842, -8.966, 12.455], [8.354, -20.602, 12.46], [4.241, -15.218, 12.455], [7.35, -12.837, 12.461], [10.447, -10.474, 12.407], [7.851, -16.712, 12.432], [-0.355, -5.952, 12.465], [0.124, -9.833, 12.46], [0.0, 0.0, 9.783], [0.497, -3.877, 9.783], [0.995, -7.753, 9.783], [4.103, -5.384, 9.783], [1.492, -11.63, 9.783], [4.601, -9.261, 9.783], [7.709, -6.892, 9.783], [1.99, -15.507, 9.783], [5.098, -13.138, 9.783], [8.207, -10.769, 9.783], [5.596, -17.014, 9.783], [8.704, -14.645, 9.783], [9.202, -18.522, 9.783], [1.368, -1.795, 8.416], [1.865, -5.672, 8.416], [2.363, -9.548, 8.416], [5.471, -7.179, 8.416], [2.86, -13.425, 8.416], [5.969, -11.056, 8.416], [9.077, -8.687, 8.416], [3.357, -17.302, 8.416], [6.466, -14.932, 8.416], [9.575, -12.563, 8.416], [6.963, -18.809, 8.416], [10.072, -16.44, 8.416], [-0.746, -11.917, 8.416], [0.622, -13.712, 7.0], [2.736, -3.59, 7.0], [3.233, -7.466, 7.0], [6.342, -5.097, 7.0], [3.73, -11.343, 7.0], [6.839, -8.974, 7.0], [8.331, -20.604, 7.0], [4.228, -15.22, 7.0], [7.336, -12.851, 7.0], [10.445, -10.482, 7.0], [7.834, -16.727, 7.0], [-0.373, -5.959, 7.0], [0.124, -9.835, 7.0]]}}], "notes_on_the_results": {"notes": ["the sheet is polar, so its ionisation energy and affinity are those of the side that faces the contact; on the free sheet's far side the vacuum level differs from that side's by −0.71 eV, in r²SCAN"]}, "run_times": ["starting structure from the learned potential PET-MAD (135 atoms): 38 s on 16 vCPUs (AMD EPYC).", "r²SCAN+rVV10 relaxation in our DFT code (135 atoms): 609 s on 60 vCPUs (AMD EPYC).", "r²SCAN+rVV10 single point in our DFT code (135 atoms): 241 s on 60 vCPUs (AMD EPYC).", "r²SCAN+rVV10 single points on the whole and its two parts in our DFT code (135 atoms): 357 s on 60 vCPUs (AMD EPYC)."]}